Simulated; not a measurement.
{"formula": "Y2HfNbN4", "space_group": "P2/m", "property": "orbital make-up of the electronic states", "method": {"name": "r²SCAN, with Löwdin's projections of the states", "program": "our DFT code", "known_error": "In our tests on 61 crystals, our DFT code and VASP agreed within 0.05 eV on a centre and 1 point on a share nine times in ten, but another choice of orbitals often changes a share by 10 to 60% of itself, and typically moves a centre by 0.1 eV, or by 0.3 for an early metal's d and 0.7 for a metal's p."}, "notes": ["Our DFT code projects the states on free atoms' orbitals, made orthogonal by Löwdin's method, and our own script averages over energy, so counts and shares are approximate.", "A shell's centre is the mean energy of the middle 80% of its filled states, over all its element's atoms, and its marks are the means around their 10% and 90% points. Its count includes its share of the bonds, so a formally empty shell has one too.", "What a shell has below the lowest energy that is counted, as in the 2s bands of N, O and F, is left out, so its count can be short.", "Energies are from the Fermi level, and states are counted down to −12 eV. A shell may have gaps between its marks, so its centre is a mean and needn't be a level. Weight in a distant band can pull a mark far out, and the centre too.", "Densities of states are of both spins, and are converged to about 5%, except beside narrow peaks and in dips. Those at the Fermi level are averaged over about 0.1 eV, so beside a steep edge they take in its tail.", "The rest of the states lies in shells that aren't named, such as most elements' outer s, or in no orbital, as between the atoms. Most metals' empty p shells aren't projected on, so their neighbours' counts and shares take in part of that weight.", "The d shell of Y is wide enough to take in part of the neighbours' states, so its weight in the filled states and at the Fermi level can be too high.", "These states are calculated without spin–orbit coupling, which would split Hf 5d."], "structure": {"cell": {"a": 5.676, "b": 3.268, "c": 5.744, "beta": 109.19}, "sites": [["Y", "1a", 0, 0, 0], ["Y", "1e", 0.5, 0.5, 0], ["Hf", "1f", 0, 0.5, 0.5], ["Nb", "1g", 0.5, 0, 0.5], ["N", "2m", 0.2405, 0, 0.7263], ["N", "2n", 0.2562, 0.5, 0.2728]], "relaxed_in": "r²SCAN", "starting_structure": "a calculated one from the Alexandria database"}, "values": {"filled_shells": {"Y 4d": {"electrons_per_atom": 1.6, "centre_eV": -4.09, "lower_mark_eV": -6.3, "upper_mark_eV": -0.7}, "Hf 5d": {"electrons_per_atom": 2.2, "centre_eV": -4.64, "lower_mark_eV": -6.4, "upper_mark_eV": -0.9}, "Nb 4d": {"electrons_per_atom": 3.4, "centre_eV": -3.79, "lower_mark_eV": -6.3, "upper_mark_eV": -0.3}, "N 2p": {"electrons_per_atom": 4.1, "centre_eV": -4.78, "lower_mark_eV": -6.3, "upper_mark_eV": -3.3}}, "states_at_the_fermi_level_per_eV_per_atom": 0.32, "mean_states_per_eV_per_atom_in_ranges_from_the_fermi_level": {"−1.5 to 0 eV": 0.21, "−0.3 to 0 eV": 0.28, "0 to 0.3 eV": 0.33, "0 to 1.5 eV": 0.34}, "shares_at_the_fermi_level_percent": {"Nb 4d": 48, "Y 4d": 19, "N 2p": 17, "Hf 5d": 13, "the rest": 3}, "states_at_the_fermi_level_per_eV_per_atom_of_its_element": {"Y 4d": 0.24, "Hf 5d": 0.34, "Nb 4d": 1.21, "N 2p": 0.11}}, "ground_state": {"method": "r²SCAN", "program": "our DFT code", "energy_above_hull_meV_per_atom": 56, "magnetic_order": "none"}, "notes_on_the_results": {"notes": ["Within 1.5 eV of the Fermi level the density of states, per eV and atom and averaged over about 0.1 eV, is highest (0.39) at +0.55 eV. Within 1.5 eV of the Fermi level it is lowest (0.11) at the lower end of that range."]}, "run_times": {"this_property": ["Our DFT code, r²SCAN single point with density of states (8 atoms, 539 k-points, 2,880-point k-mesh for the density of states): 54 s on 16 vCPUs (Intel Xeon)."]}}